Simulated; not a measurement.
{"formula": "Dy3SbO3", "space_group": "C2/m", "property": "electric field gradients and quadrupole couplings", "method": {"name": "r²SCAN", "program": "our DFT code", "known_error": "In our tests on 74 crystals, 83 quadrupole couplings of various elements lay typically 10% from the measured ones, and within 25% four times in five, though small ones can be far off."}, "notes": ["The gradients are for atoms at rest. Vzz is the tensor's principal value of largest size. A coupling is the size of eQVzz/h, for the isotope's tabulated quadrupole moment Q (Stone, IAEA, INDC(NDS)-0833, 2021). A site's number counts its element's sites in the structure's order.", "Spin–orbit coupling is left out, which can move the gradients at and beside Sb. In our tests it moved some heavy elements' by next to nothing, and Bi's in Bi₂Se₃ by over half.", "Any hyperfine field from the 4f moments of Dy is left out.", "The remaining notes are on the crystal's structure and ground state.", "Dy is calculated as trivalent, with its 4f electrons held in the core, so their moment and levels are left out. Its PAW file is pslibrary's, regenerated with an added f projector that was set by agreement with VASP.", "The ground state's values with spin–orbit coupling are our DFT code's without it, plus the changes that VASP finds in r²SCAN, since our DFT code can't add it with our PAW files that hold 4f electrons in the core."], "caution": "Some of these results are doubtful; see the notes after them.", "values": {"sites": {"Dy1": {"Vzz_1e21_V_per_m2": null}, "Dy2": {"Vzz_1e21_V_per_m2": null}, "Dy3": {"Vzz_1e21_V_per_m2": null}, "Sb": {"Vzz_1e21_V_per_m2": 3.83, "asymmetry": 0.33, "Vzz_axis": "at 60° to its shortest bond (to Dy)", "isotope": "121Sb", "quadrupole_coupling_size_MHz": 50.3, "highest_NQR_line_MHz": 14.8}, "O1": {"Vzz_1e21_V_per_m2": 2.49, "asymmetry": 0.29, "isotope": "17O", "quadrupole_coupling_size_MHz": 1.54, "highest_NQR_line_MHz": 0.455}, "O2": {"Vzz_1e21_V_per_m2": -1.33, "asymmetry": 0.87, "isotope": "17O", "quadrupole_coupling_size_MHz": 0.825, "highest_NQR_line_MHz": 0.223}, "O3": {"Vzz_1e21_V_per_m2": 1.26, "asymmetry": 0.43, "isotope": "17O", "quadrupole_coupling_size_MHz": 0.783, "highest_NQR_line_MHz": 0.227}}}, "structure": {"cell": {"a": 13.045, "b": 3.853, "c": 11.672, "beta": 118.55}, "sites": [["Dy", "4i", 0.1203, 0, 0.4414], ["Dy", "4i", 0.129, 0, 0.9001], ["Dy", "4i", 0.3442, 0, 0.7934], ["Sb", "4i", 0.3802, 0, 0.3189], ["O", "4i", 0.063, 0, 0.195], ["O", "4i", 0.3106, 0, 0.5908], ["O", "4i", 0.3376, 0, 0.9865]], "relaxed_in": "r²SCAN", "starting_structure": "a calculated one from the Materials Project"}, "ground_state": {"method": "r²SCAN", "program": "our DFT code", "energy_above_hull_meV_per_atom": 34, "magnetic_order_without_4f_moments": "none"}, "notes_on_the_results": {"notes": ["In 10²¹ V/m², Vzz comes out as +18.6 (asymmetry 0.62) at Dy1, +22.1 (asymmetry 0.11) at Dy2 and +28.7 (asymmetry 0.56) at Dy3. That isn't given as a value, since the 4f electrons are frozen as a round shell, which leaves out their own gradient.", "By Löwdin's projections, Sb's p orbital along the axis of Vzz holds 1.36 electrons, and the two across it 1.36 each on average. These counts move charge from anions to cations, so they compare only between sites with like neighbours, and to about 0.03 electron. In our tests an imbalance of under 0.2 electron followed the gradient poorly.", "Where the asymmetry is near 1, Vzz's sign and axis say little.", "The remaining notes are on the crystal's structure and ground state.", "At its size, the gap in r²SCAN is typically 20 to 40% too narrow, by our tests, and can be under half the real one."]}, "run_times": {"this_property": ["Our DFT code, r²SCAN single point with electric field gradients (14 atoms, 160 k-points): 21 s on 4 vCPUs (AMD EPYC).", "Our DFT code, r²SCAN single point (14 atoms, 160 k-points): 33 s on 4 vCPUs (AMD EPYC).", "Together these used 3.6 vCPU-minutes."]}}